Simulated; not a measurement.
{"formula": "Mg2Al4Si5O18", "space_group": "Cccm", "property": "vacancy", "of": {"defect": "Al vacancy", "site": ["Al", "8k", 0.25, 0.25, 0.25], "charge": 0}, "method": {"name": "r²SCAN supercell, relaxed in a fixed cell", "program": "dft", "known_error": "In 25 pure metals the vacancy's energy was 0.3 eV from the measured one on average and up to 1.1 eV off, and five vacancies other than O's in compounds with a gap were 0.2 to 1.1 eV too low; no alloy or metallic compound was checked, and of magnetic compounds only two oxides, whose O vacancies were 0.3 and 0.9 eV too high."}, "notes": ["It is in a supercell of 116 atoms that repeats every 9.8 Å.", "In the compound the chemical potential of Al is at most its element's, and wherever it is lower, the vacancy costs less by as much.", "Only the neutral defect was calculated, though in a crystal with a gap a charged one may cost less.", "An element's sites are numbered in the order in which the structure lists them.", "The remaining notes are on the crystal's structure and ground state.", "The gap in r²SCAN is typically 20 to 30% too narrow, by our tests."], "caution": "Some of these results are doubtful; see the notes after them.", "structure": {"cell": {"a": 9.721, "b": 17.09, "c": 9.37}, "sites": [["Mg", "8h", 0, 0.1624, 0.25], ["Al", "8k", 0.25, 0.25, 0.25], ["Al", "8l", 0.1916, 0.0508, 0], ["Si", "4a", 0, 0, 0.25], ["Si", "8l", 0.0781, 0.3071, 0], ["Si", "8l", 0.2381, 0.6355, 0], ["O", "8l", 0.0797, 0.6648, 0], ["O", "8l", 0.1851, 0.3774, 0], ["O", "8l", 0.2499, 0.5435, 0], ["O", "16m", 0.0836, 0.0625, 0.1511], ["O", "16m", 0.1028, 0.2524, 0.1413], ["O", "16m", 0.189, 0.1737, 0.3584]], "relaxed_in": "r²SCAN", "starting_structure": "a calculated one from the Materials Project"}, "values": {"formation_energy_with_its_atom_put_in_its_element_eV": 13.32, "the_same_with_no_atom_moved_eV": 13.97, "element_as": "fcc Al (space group Fm-3m)", "change_of_net_moment_muB": 1.0}, "ground_state": {"method": "r²SCAN", "program": "dft", "energy_above_hull_meV_per_atom": 0, "magnetic_order": "none"}, "notes_on_the_results": {"notes": ["Of the sites that DFT relaxed, the cheapest is Al1.", "Relaxing moves the nearest atoms: 4 O by between 0.29 Å inwards and 0.04 Å outwards. That counts only the distance from the site, and the whole move is up to 0.74 Å. The distances that shorten by 0.4 Å or more, to under 3.6 Å, are 1 O–O from 2.87 to 1.49 Å, 2 O–Si from 3.55 to 2.71 Å, 2 Mg–O from 3.94 to 3.52 Å, 2 Mg–O from 4.24 to 3.54 Å, 2 O–O from 3.66 to 3.25 Å and 2 O–O from 3.91 to 3.33 Å.", "The crystal's gap in r²SCAN is 5.62 eV, and the vacancy leaves 2.0 electrons in it, about 0.4 eV above the valence band, and 1.0 empty states in it, about 1.2 eV above the valence band, and 2.0 empty states in it, about 4.2 eV above the valence band. Further filled levels lie up to about 0.2 eV above the valence band.", "Many real oxides, nitrides and halides trap a hole on one or two anions beside a cation's vacancy, and a functional without exact exchange tends to spread it. So such a vacancy's empty levels may lie much deeper in the gap, and nothing here shows that it is a shallow acceptor.", "A learned potential (PET-OMat) gave DFT its first guess, and found no other low minimum by pushing the atoms around this vacancy. Six further starting structures for DFT, on one of the sites, had a new bond between two of the vacancy's anions, or one anion moved into the empty site. One of the first kind gave the lowest form. Such a starting structure might lower another site too. Also relaxed: Al1 from a starting structure with bonded anions, 0.05 eV higher (its largest move is O's 0.73 Å, its shortest new contact is O–O at 1.49 Å and its highest filled level lies about 0.6 eV above the valence band); Al1 from its first guess, 0.09 eV higher (its largest move is O's 0.35 Å and its highest filled level lies about 0.4 eV above the valence band); Al1 from a starting structure with bonded anions, 1.47 eV higher (its largest move is O's 1.04 Å, its shortest new contact is O–O at 1.48 Å and its highest filled level lies about 0.7 eV above the valence band). A further site was relaxed only with that potential, which puts Al2 higher, though it can misrank them.", "The remaining notes are on the crystal's structure and ground state.", "Learned potentials relaxed some other structures of this formula and put them higher, and DFT didn't calculate them, so one may still be lower."]}, "run_times": {"this_property": ["The learned potential PET-OMat, relaxations of a supercell with a vacancy (115 atoms, 2 defect positions): 2.8 min on 16 vCPUs (AMD EPYC).", "r²SCAN relaxation in a fixed cell, 17 runs (4 k-points): from 27 s (115 atoms, 8 steps) to 3.2 min (115 atoms, spin-polarised, 7 steps) on 16 vCPUs (Intel Xeon), summing to 25 min.", "r²SCAN single point, 25 runs: from 13 s (58 atoms, 24 k-points) to 90 s (115 atoms, 12 k-points, spin-polarised) on 16 vCPUs, summing to 22 min.", "r²SCAN single point (58 atoms, 8 k-points): 43 s on 4 vCPUs (Intel Xeon).", "Together these used 13 vCPU-hours.", "Its runs, timed or not, include those on the perfect crystal, but not any shared ones behind its element's energy."]}}